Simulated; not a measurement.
{"title": "Surface group's replacement, on hydroxylated bixbyite In₂O₃(111), with 3.4 bridging OH per nm²: phenol replaces a surface OH with OPh, releasing H₂O", "sort": "surface group's replacement", "process": "Steps of this sort occur in a surface's treatment before or during atomic layer deposition. These molecules and this surface are one of many combinations that were calculated for comparison, and need not be a working process.", "equation": "OH* + phenol → OPh* + H₂O", "notation": "A star marks what is bound to the surface.", "surface": "hydroxylated bixbyite In₂O₃(111), with 3.4 bridging OH per nm²", "molecules": ["phenol", "H₂O, water"], "series": [{"series": "on several surfaces: phenol replaces a surface OH with OPh, releasing H₂O", "what_changes": "the surface", "here": "hydroxylated bixbyite In₂O₃(111), with 3.4 bridging OH per nm²"}, {"series": "on hydroxylated bixbyite In₂O₃(111), with 3.4 bridging OH per nm²: HY replaces a surface OH with Y, releasing H₂O", "what_changes": "the molecule HY", "here": "phenol"}], "method": {"slab": "The slab was cut from the bulk crystal, with 3 trilayers, of which the lowest is held. Water was split on it, at places that were sought with the learned potential PET-MAD and ranked in r²SCAN+rVV10. Its back has the same ending, which is held too. The cell has r²SCAN+rVV10's own lattice constants. For this record DFT relaxed all but the 49 held atoms of the slab's 138 (In₄₈H₁₂O₇₈), in a periodic cell of 14.32 by 14.32 Å at 120° (1.78 nm²) that is 30 Å high.", "dft": "Plane-wave PAW DFT in our DFT code, with a cutoff of 540 eV (around which the plane waves fade out), the Γ point alone, Gaussian smearing of 0.01 eV and a dipole correction. Each gas is one molecule in a box, at the same cutoff. Structures were converged on r²SCAN+rVV10's own forces, to 0.03 eV/Å unless a doubt says otherwise, by our optimiser, in which a learned potential only chooses the next point. Each energy is then a single point with a search for lower electronic states, magnetic ones included. The values in HSE06-D3(BJ), rev-vdW-DF2, RPBE and ωB97M-V are such single points on r²SCAN+rVV10's structures, and not those methods' own minima or saddles. RPBE has no dispersion term, so can put a state that dispersion binds, as it does a large adsorbed molecule, far too high.", "search": "Paths were searched with the potential PET-MAD (PET-MAD-S 1.6, learned from r²SCAN without spin), with D3(BJ) added. From 4 choices of reacting atoms it relaxed 224 poses with the bonds half made, tried to climb from 40 of them to saddles, and drove the bonds from 20 other starts, and found 12 paths, repeats included. The choices were of these sorts: in place of an OH bonded to two In, with the molecule's hydrogen going straight to the OH; in place of an OH bonded to two In, with the molecule's proton passed on by an OH bonded to three In. A second learned potential made 163 further searches for saddles and relaxed 200 poses of the adsorbed gas. One of the lowest paths was then tried in DFT. A lower path, or another reaction altogether, may exist. Any barrier between the gas and the path's start wasn't searched for in DFT.", "zero_point_terms": "They are harmonic, from the vibrations of 17 atoms at and around the reacting bonds, with all the others held. Each is for r²SCAN+rVV10's own states, and needn't suit a method whose value is between others. None is given for a value whose free molecule isn't wholly among those atoms.", "warnings": "The optimiser's points go through the program's interface for dynamics, which can warn of a trajectory's energy whenever the search jumps to an unrelated structure. A real change of electronic state at a given structure shows against its single point, and is then listed as a doubt."}, "known_errors": ["This sort of step hasn't been checked against measurements. Where 17 of our saddles' energies from the gas were set against experiments, mostly for small molecules on silicon and metals, r²SCAN+rVV10 was off by 0.38 eV on average (70% of their mean size), and too low in 16. On the same structures the error was 0.30 eV (55%) in rev-vdW-DF2, 0.28 eV (51%) in RPBE.", "In 97 random steps of this kind, searched with one potential, a second search with twice the tries found a path more than 0.1 eV lower, or one with no barrier, in 16, where barriers averaged 0.9 eV. Three slower ones hadn't ended, and neither search can find a mechanism that wasn't among its routes.", "On our structures, mostly of non-metals, VASP's single points repeated 133 of r²SCAN+rVV10's barriers to 0.008 eV on average (1% of their mean size), and 159 reaction energies to 0.012 eV (1%). A finer k-mesh moved such values by under 0.01 eV on average (under 1%), and by 0.17 eV at most.", "Energies are electronic ones, extrapolated to no smearing, with no zero-point, thermal or entropy terms and no spin–orbit coupling. They hold for this slab and coverage, and the slab's size wasn't varied for this case."], "doubts": ["Some of these results are doubtful; see the notes after them."], "reacting_bonds": {"site_and_mechanism": "in place of an OH bonded to two In, with the molecule's hydrogen going straight to the OH", "bonds_to_form": ["H146–O130", "In109–O139"], "bonds_to_break": ["O139–H146"], "bonds_free_to_break_or_stay": ["In109–O130", "In115–O130"]}, "outcome": "No barrier was found along this path. DFT followed it downhill to the reacted state. It starts 0.15 eV below the reactants apart, with the gas's nearest atom 2.7 Å from one of the surface's. The gas can also stay whole, as the adsorbed complex, and the barrier from that is unknown. The path's largest rise is from the path's end to the products apart.", "values": [{"quantity": "barrier from the path's start to its end", "definition": "No saddle was found, in r²SCAN+rVV10. The other methods didn't test that.", "eV": {"r²SCAN+rVV10": 0.0}}, {"quantity": "largest rise", "definition": "Each method's own largest rise from one state to a later one, between the reactants and the products, among the states that it calculated, but for the adsorbed complex. In r²SCAN+rVV10 it's from the path's end to the products apart.", "eV": {"r²SCAN+rVV10": 1.25, "HSE06-D3(BJ)": 1.2, "rev-vdW-DF2": 1.01, "RPBE": 0.43, "ωB97M-V": 1.16}, "agreement": "The slab's 4 methods with dispersion span 0.24 eV, or 19% of r²SCAN+rVV10's value.", "zero_point_term_to_add_eV": {"r²SCAN+rVV10": -0.11}}, {"quantity": "adsorption energy", "definition": "The energy of the adsorbed complex less that of the reactants apart. It's negative where the gas binds, before it reacts. Only places near the reacting sites were searched.", "eV": {"r²SCAN+rVV10": -1.58, "HSE06-D3(BJ)": -1.59, "rev-vdW-DF2": -1.24, "RPBE": 0.14, "ωB97M-V": -1.56}, "agreement": "The slab's 4 methods with dispersion agree on the sign, and span 0.35 eV, or 22% of r²SCAN+rVV10's value. RPBE, without dispersion, has the opposite sign to r²SCAN+rVV10."}, {"quantity": "reaction energy", "definition": "The energy of the products apart less that of the reactants apart. It's negative where the step releases energy. The surface after was relaxed from this path's end, and may not be in its lowest form.", "eV": {"r²SCAN+rVV10": -0.59, "HSE06-D3(BJ)": -0.68, "rev-vdW-DF2": -0.41, "RPBE": 0.43, "ωB97M-V": -0.63}, "agreement": "The slab's 4 methods with dispersion agree on the sign, and span 0.27 eV, or 46% of r²SCAN+rVV10's value. RPBE, without dispersion, has the opposite sign to r²SCAN+rVV10."}, {"quantity": "reaction energy to the lowest product found", "definition": "The same equation's energy, to the lowest product of a separate search over sites and conformers, which a learned potential proposed and DFT relaxed. No path to that product was calculated. This case's series take this value. Its route or site, before it relaxed: in place of an OH bonded to two In, with the molecule's hydrogen going straight to the OH. In it In109 is bonded to O118, O95, O84, O122, O99 and C141; In115 is bonded to O95, O139, O96, O124, O92 and O128; O139 is bonded to C140 and In115. It's the lower of the two in r²SCAN+rVV10, but in RPBE the product of the plain reaction energy lies lower.", "eV": {"r²SCAN+rVV10": -0.78, "HSE06-D3(BJ)": -0.91, "rev-vdW-DF2": -0.51, "RPBE": 0.47, "ωB97M-V": -0.8}, "agreement": "The slab's 4 methods with dispersion agree on the sign, and span 0.40 eV, or 51% of r²SCAN+rVV10's value. RPBE, without dispersion, has the opposite sign to r²SCAN+rVV10."}, {"quantity": "reaction energy before anything leaves", "definition": "The energy of the path's end less that of the reactants apart.", "eV": {"r²SCAN+rVV10": -1.84, "HSE06-D3(BJ)": -1.88, "rev-vdW-DF2": -1.42, "RPBE": 0.12, "ωB97M-V": -1.79}, "agreement": "The slab's 4 methods with dispersion agree on the sign, and span 0.46 eV, or 25% of r²SCAN+rVV10's value. RPBE, without dispersion, has the opposite sign to r²SCAN+rVV10."}, {"quantity": "desorption energy of what leaves", "definition": "The energy of the products apart less that of the path's end. It includes the surface's relaxation afterwards, and no barrier to it was searched for.", "eV": {"r²SCAN+rVV10": 1.25, "HSE06-D3(BJ)": 1.2, "rev-vdW-DF2": 1.01, "RPBE": 0.31, "ωB97M-V": 1.16}, "agreement": "The slab's 4 methods with dispersion agree on the sign, and span 0.24 eV, or 19% of r²SCAN+rVV10's value. RPBE, without dispersion, has the same sign as r²SCAN+rVV10.", "zero_point_term_to_add_eV": {"r²SCAN+rVV10": -0.11}}], "notes": ["DFT's first path had no barrier, and ended on the surface, before anything left, at -1.84 eV from the reactants apart in r²SCAN+rVV10. It then tried the proposed paths whose products the potential put lower. That gave a path whose saddles and end reach -1.08 eV, and whose last energy, with any further reactions, is -0.48 eV. It was less sound or not clearly better, so this record gives the first. The first's last energy is -0.59 eV."], "states": {"about": "All of these are r²SCAN+rVV10's, unless a key names another method. An atom's number is its place in the cell, and a bonded neighbour is any atom within about 1.3 times the sum of the covalent radii, which at a saddle can be a mere contact. Energies count from the surface before the step, with any arriving gas far away. Stiff vibrations are the harmonic ones above 1300 cm⁻¹, of the atoms around the reacting bonds alone. A slab's gap and edges are those of the whole thin slab at its k-points, surface states and underside included, so they aren't the material's own. Where a molecule has no bound empty level, its LUMO is a state of its box. The dipole is the whole cell's, and is positive where its positive end is on top.", "in_order": [{"state": "the surface before the step", "is": "a minimum", "lengths_Å": {"In109–O130": 2.29, "In115–O130": 2.25}, "stiff_vibrations_per_cm": [3813, 3834], "bonded_neighbours_Å": {"In109": "O118 2.16, O95 2.17, O122 2.21, O84 2.24, O99 2.27, O130 2.29", "In115": "O95 2.09, O96 2.15, O124 2.17, O130 2.25, O92 2.28, O128 2.31", "O130": "H138 0.96, In115 2.25, In109 2.29"}, "bader_charges_e": {"In109": 1.97, "In115": 1.97, "O130": -1.25}, "gap_eV": {"r²SCAN+rVV10": 1.77, "HSE06-D3(BJ)": 2.74}, "band_edges_from_the_vacuum_eV": {"r²SCAN+rVV10": {"highest_filled": -5.77, "lowest_empty": -4.0}, "HSE06-D3(BJ)": {"highest_filled": -6.43, "lowest_empty": -3.69}}, "dipole_e_Å": 0.02}, {"state": "the arriving gas", "is": "a molecule of C₆H₆O", "lengths_Å": {"O139–H146": 0.96}, "stiff_vibrations_per_cm": [1321, 1420, 3810], "bonded_neighbours_Å": {"O139": "H146 0.96, C140 1.36", "H146": "O139 0.96"}, "bader_charges_e": {"O139": -1.15, "H146": 0.58}, "homo_lumo_gap_eV": {"r²SCAN+rVV10": 4.66, "HSE06-D3(BJ)": 5.45}}, {"state": "the adsorbed complex", "is": "a minimum off the path, the lowest that was found with the gas whole, which may lie at another site", "energy_eV": -1.58, "lengths_Å": {"O139–H146": 1.05, "O139–In104": 2.33, "H146–O130": 1.46}, "stiff_vibrations_per_cm": [1304, 1471, 2260, 3800, 3811], "bonded_neighbours_Å": {"In104": "O119 2.11, O99 2.12, O101 2.20, O80 2.22, O96 2.24, O139 2.33", "O130": "H138 0.96, In109 2.35, In115 2.43", "O139": "H146 1.05, C140 1.36, In104 2.33", "H146": "O139 1.05"}, "bader_charges_e": {"In104": 1.95, "O130": -1.25, "O139": -1.24, "H146": 0.65, "sum over the atoms from the gas": 0.0}, "gap_eV": {"r²SCAN+rVV10": 1.72, "HSE06-D3(BJ)": 2.48}, "dipole_e_Å": 0.01, "other_bonds_since_the_reactants": "In104–O139 formed"}, {"state": "the path's start", "is": "no minimum, but the point from which DFT's free relaxation began, as the potential's search placed it", "energy_eV": -0.15, "lengths_Å": {"H146–O130": 3.01, "In109–O139": 4.7, "O139–H146": 0.96, "In109–O130": 2.31, "In115–O130": 2.27}}, {"state": "the path's end", "is": "a minimum", "energy_eV": -1.84, "lengths_Å": {"H146–O130": 1.05, "In109–O139": 2.25, "O139–H146": 1.45, "In109–O130": 3.81, "In115–O130": 2.25}, "stiff_vibrations_per_cm": [1331, 1666, 2295, 3739, 3812], "bonded_neighbours_Å": {"In109": "O118 2.10, O95 2.15, O122 2.19, O84 2.21, O139 2.25, O99 2.33", "In115": "O95 2.09, O96 2.14, O92 2.17, O124 2.20, O130 2.25, O128 2.33", "O130": "H138 0.97, H146 1.05, In115 2.25", "O139": "C140 1.32, In109 2.25", "H146": "O130 1.05"}, "bader_charges_e": {"In109": 1.98, "In115": 1.96, "O130": -1.24, "O139": -1.26, "H146": 0.65}, "gap_eV": {"r²SCAN+rVV10": 1.47, "HSE06-D3(BJ)": 2.17}, "dipole_e_Å": -0.13, "other_bonds_since_the_reactants": "In104–C145 formed"}, {"state": "the surface after the step", "is": "a minimum", "lengths_Å": {"In109–O139": 2.34}, "stiff_vibrations_per_cm": [1335, 3807], "bonded_neighbours_Å": {"In109": "O118 2.14, O95 2.16, O122 2.18, O84 2.20, O99 2.29, O139 2.34", "In115": "O95 2.08, O96 2.14, O124 2.16, O92 2.26, O128 2.29, O139 2.40", "O139": "C140 1.33, In109 2.34, In115 2.40"}, "bader_charges_e": {"In109": 1.96, "In115": 1.97, "O139": -1.26}, "gap_eV": {"r²SCAN+rVV10": 1.29, "HSE06-D3(BJ)": 1.99}, "band_edges_from_the_vacuum_eV": {"r²SCAN+rVV10": {"highest_filled": -5.41, "lowest_empty": -4.13}, "HSE06-D3(BJ)": {"highest_filled": -5.83, "lowest_empty": -3.83}}, "dipole_e_Å": -0.13, "other_bonds_since_the_reactants": "In104–C145 and In115–O139 formed"}, {"state": "the leaving gas", "is": "a molecule of H₂O", "lengths_Å": {"H146–O130": 0.96}, "stiff_vibrations_per_cm": [1642, 3813, 3914], "bonded_neighbours_Å": {"O130": "H146 0.96, H138 0.96", "H146": "O130 0.96"}, "bader_charges_e": {"O130": -1.13, "H146": 0.57}, "homo_lumo_gap_eV": {"r²SCAN+rVV10": 7.22, "HSE06-D3(BJ)": 7.97}}]}, "structures": {"about": "Positions in Å of the reacting groups and the atoms that hold them, with the vacuum along +z. The slab is periodic in its plane, so two bonded atoms may be printed a cell apart. The minima and saddles are r²SCAN+rVV10's.", "the path's start": "O84 6.87 0.04 12.14; O92 12.64 0.94 13.31; O95 9.13 0.84 13.47; O96 10.76 -1.75 13.50; O99 7.54 -2.20 13.83; In104 9.27 -3.34 13.95; In109 7.33 0.00 14.34; In115 10.83 0.17 14.47; O118 5.38 -0.79 14.77; O122 7.05 2.12 14.89; O124 10.88 2.26 15.05; O128 12.62 -0.94 15.40; O130 9.07 -0.46 15.77; H138 9.01 0.03 16.60; O139 7.22 -1.60 18.75; C140 6.94 -2.60 19.63; C141 5.92 -2.37 20.56; C142 5.59 -3.36 21.48; C143 6.27 -4.57 21.48; C144 7.29 -4.79 20.56; C145 7.62 -3.81 19.63; H146 7.90 -1.90 18.14; H147 5.40 -1.41 20.55; H148 4.80 -3.17 22.20; H149 6.01 -5.34 22.20; H150 7.83 -5.73 20.56; H151 8.41 -3.98 18.91", "the path's end": "O84 6.88 0.09 12.14; O92 12.71 0.97 13.29; O95 9.10 0.76 13.66; O96 10.76 -1.74 13.53; O99 7.51 -2.17 13.72; In104 9.24 -3.33 13.98; In109 7.18 0.05 14.33; In115 10.99 0.21 14.38; O118 5.28 -0.77 14.70; O122 7.03 2.16 14.89; O124 10.92 2.33 14.98; O128 12.73 -0.98 15.35; O130 10.30 0.01 16.51; H138 10.31 0.95 16.75; O139 7.92 -0.74 16.30; C140 7.73 -2.02 16.57; C141 6.43 -2.54 16.77; C142 6.23 -3.91 16.93; C143 7.30 -4.80 16.94; C144 8.59 -4.30 16.83; C145 8.81 -2.93 16.63; H146 9.29 -0.29 16.49; H147 5.60 -1.85 16.78; H148 5.21 -4.28 17.04; H149 7.13 -5.87 17.08; H150 9.44 -4.96 16.86; H151 9.83 -2.55 16.60"}, "notes_on_the_results": {"doubts": ["The old group bridged, but at the path's end O139 has no bond to In115. The new group takes that place only once the old one has gone, as the reaction energy includes."]}, "run_times": ["search for the step's paths with the learned potential PET-MAD and D3(BJ) (151 atoms): 10,239 s on 16 vCPUs (AMD EPYC).", "first guesses at the step's saddles with the learned potential PET-MAD and D3(BJ) (151 atoms): 750 s on 16 vCPUs (AMD EPYC).", "searches for saddles and their ends with a learned potential, and not DFT, 3 runs (151 atoms): 19 to 664 s each on one shared H100.", "turning groups about their bonds, with no energies: 3 s on 4 vCPUs (Intel Xeon).", "relaxations with a learned potential, and not DFT, 2 runs (148 to 151 atoms): 59 to 61 s each on one shared H100.", "checks of the proposed structures with the learned potential PET-MAD and D3(BJ), 2 runs (151 atoms): 54 to 441 s each on 8 vCPUs (AMD EPYC).", "r²SCAN+rVV10 relaxation in our DFT code, with the learned potential PET-MAD choosing the steps, 22 runs (138 to 151 atoms): 40 to 610 s each on 16 vCPUs (AMD EPYC, Intel Xeon).", "r²SCAN+rVV10 single point in our DFT code, with a search for lower electronic states, 30 runs (138 to 151 atoms): 74 to 576 s each on 16 vCPUs (AMD EPYC, AMD EPYC 9755, Intel Xeon, Intel Xeon 6975P-C).", "r²SCAN+rVV10 relaxation of a molecule in our DFT code, with the learned potential PET-MAD choosing the steps, 3 runs (3 to 13 atoms): 18 to 36 s each on 8 vCPUs (AMD EPYC, Intel Xeon).", "r²SCAN+rVV10 single point of a molecule in our DFT code, with a search for lower electronic states, 3 runs (3 to 13 atoms): 15 to 88 s each on 8 vCPUs (AMD EPYC, AMD EPYC 9755, Intel Xeon).", "r²SCAN+rVV10 search for saddles and their ends in our DFT code, with the learned potential PET-MAD choosing the steps, 2 runs (151 atoms): 663 to 2,028 s each on 16 vCPUs (Intel Xeon).", "search for the lowest product with the learned potential PET-MAD and D3(BJ) (151 atoms): 793 s on 16 vCPUs (AMD EPYC).", "rev-vdW-DF2 single point in our DFT code, with a search for lower electronic states, 4 runs (138 to 148 atoms): 68 to 151 s each on 16 vCPUs (AMD EPYC).", "RPBE single point in our DFT code, with a search for lower electronic states, 4 runs (138 to 148 atoms): 53 to 138 s each on 16 vCPUs (AMD EPYC, Intel Xeon).", "HSE06-D3(BJ) single point in our DFT code, with a search for lower electronic states, 2 runs (148 atoms): 22 to 24 s each on one H100.", "ωB97M-V single point in our DFT code, with a search for lower electronic states, 2 runs (148 atoms): 45 to 48 s each on one H100.", "rev-vdW-DF2 single point of a molecule in our DFT code, with a search for lower electronic states, 3 runs (3 to 13 atoms): 13 to 60 s each on 8 vCPUs (AMD EPYC, Intel Xeon).", "RPBE single point of a molecule in our DFT code, with a search for lower electronic states, 3 runs (3 to 13 atoms): 4 to 18 s each on 8 vCPUs (AMD EPYC, Intel Xeon).", "HSE06-D3(BJ) single point of a molecule in our DFT code, with a search for lower electronic states, 3 runs (3 to 13 atoms): 13 to 37 s each on 8 vCPUs (AMD EPYC, Intel Xeon).", "ωB97M-V single point of a molecule in our DFT code, with a search for lower electronic states, 2 runs (3 to 13 atoms): 88 to 106 s each on 8 vCPUs (AMD EPYC, Intel Xeon).", "HSE06-D3(BJ) single point in our DFT code, with a search for lower electronic states, 2 runs (138 atoms): 16 to 20 s each on one H200.", "ωB97M-V single point in our DFT code, with a search for lower electronic states (138 atoms): 2,051 s on 16 vCPUs (Intel Xeon).", "rev-vdW-DF2 single points on 3 structures in our DFT code, with a search for lower electronic states (151 atoms): 561 s on 16 vCPUs (Intel Xeon).", "RPBE single points on 3 structures in our DFT code, with a search for lower electronic states (151 atoms): 177 s on 16 vCPUs (AMD EPYC).", "HSE06-D3(BJ) single points on 3 structures in our DFT code, with a search for lower electronic states (151 atoms): 64 s on one H100.", "ωB97M-V single points on 3 structures in our DFT code, with a search for lower electronic states (151 atoms): 130 s on one H100.", "r²SCAN+rVV10 force constants by finite differences in our DFT code, 10 runs (138 to 151 atoms): 1,041 to 2,788 s each on 16 vCPUs (AMD EPYC, AMD EPYC 9755, Intel Xeon, Intel Xeon 6975P-C).", "r²SCAN+rVV10 force constants by finite differences in our DFT code, 3 runs (3 to 13 atoms): 93 to 141 s each on 8 vCPUs (Intel Xeon).", "rev-vdW-DF2 single points on 5 structures in our DFT code, with a search for lower electronic states (151 atoms): 1,205 s on 16 vCPUs (AMD EPYC).", "RPBE single points on 5 structures in our DFT code, with a search for lower electronic states (151 atoms): 227 s on 16 vCPUs (AMD EPYC).", "HSE06-D3(BJ) single points on 5 structures in our DFT code, with a search for lower electronic states (151 atoms): 102 s on one H100."]}